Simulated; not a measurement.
{"formula": "Cs2NaYBr6", "space_group": "Fm-3m", "property": "Seebeck coefficient against doping and temperature", "of": {"carriers": "electrons"}, "method": {"name": "Boltzmann equation at a constant relaxation time, on HSE06's bands with spin–orbit coupling, as our own script fitted them to its levels and r²SCAN's", "program": "The DFT code and BoltzTraP2 26.3.1", "known_error": "In our only tests with gaps over 1 eV in r²SCAN, on three oxides and TiCoSb, whose gaps reach 2.2 eV, it fell short of all 14 measured coefficients, typically by a third."}, "notes": ["BoltzTraP2 interpolated the bands from 24 k-points that symmetry leaves distinct, and misses further points near the edges by about 1 meV.", "Each mass is that of one parabolic band with as many electrons and the same conductivity or Seebeck coefficient.", "While one sign of carrier conducts, the coefficient depends on how the relaxation time changes with energy, and not on its length. The second set of values has scattering in proportion to the density of states, which in doped crystals missed measurements by more, nearly always falling short, and sometimes had the wrong sign.", "Doping only moves the Fermi level in the static crystal's bands, which is crude at 10²¹ per cm³. Phonon drag and polarons are left out, and whether the crystal can be so doped or so heated isn't calculated.", "The remaining notes are on the crystal's structure and ground state.", "The gap of a halide in r²SCAN+rVV10 is typically 25 to 35% too narrow, by our tests."], "caution": "Some of these results are doubtful; see the notes after them.", "values": {"net_doping_per_cm3": [1e+18, 1e+19, 1e+20, 1e+21], "seebeck_coefficient_microvolt_per_K": {"300 K": [-648, -451, -261, -106], "600 K": [-743, -544, -348, -160], "900 K": [-783, -585, -387, -192]}, "seebeck_coefficient_with_scattering_by_density_of_states_microvolt_per_K": {"300 K": [-559, -362, -179, -52], "600 K": [-671, -473, -278, -106], "900 K": [-738, -540, -344, -163]}, "conductivity_over_relaxation_time_1e18_per_ohm_m_s": {"300 K": [0.017, 0.17, 1.7, 15], "600 K": [0.014, 0.14, 1.4, 12], "900 K": [0.011, 0.11, 1.1, 9.9]}, "fermi_level_above_the_conduction_band_bottom_eV": {"300 K": [-0.12, -0.06, 0.0, 0.1], "600 K": [-0.32, -0.2, -0.08, 0.06], "900 K": [-0.54, -0.36, -0.18, 0.02]}, "conductivity_mass_in_electron_masses": {"300 K": [1.6, 1.6, 1.6, 1.9], "600 K": [2.0, 2.0, 2.1, 2.3], "900 K": [2.6, 2.6, 2.6, 2.8]}, "seebeck_mass_in_electron_masses": {"300 K": [3.3, 3.3, 3.4, 3.8], "600 K": [3.4, 3.4, 3.4, 3.3], "900 K": [3.1, 3.1, 3.1, 3.0]}, "highest_power_factor_over_relaxation_time_1e10_W_per_m_K2_s": {"300 K": 18, "600 K": 31, "900 K": 36}, "doping_at_that_power_factor_per_cm3": {"300 K": 6e+20, "600 K": 8e+20, "900 K": 1e+21}, "seebeck_coefficient_at_that_power_factor_microvolt_per_K": {"300 K": -133, "600 K": -174, "900 K": -192}, "gap_of_these_bands_eV": 5.33}, "structure": {"cell": {"a": 11.211}, "sites": [["Cs", "8c", 0.25, 0.25, 0.25], ["Na", "4a", 0, 0, 0], ["Y", "4b", 0.5, 0.5, 0.5], ["Br", "24e", 0.2532, 0, 0]], "relaxed_in": "r²SCAN+rVV10", "starting_structure": "a measured one from the Crystallography Open Database"}, "ground_state": {"method": "r²SCAN+rVV10", "program": "dft", "energy_above_hull_meV_per_atom": 0, "magnetic_order": "none"}, "notes_on_the_results": {"notes": ["The bands are r²SCAN's, corrected by a fit to HSE06's own levels at 25 k-points. Near the edges the fit misses a point that is left out of it by about 2 meV, on average.", "The bands have a gap of 5.33 eV, against a gap of 4.60 eV in r²SCAN with spin–orbit coupling.", "Within 0.3 eV of their bottom, the conduction bands have minima at Γ (one valley, shared by 2 bands) and at Γ (one valley, 0.05 eV higher).", "The highest power factor is sought among the dopings of 10¹⁷ to 10²¹ per cm³ that give the coefficient the carriers' own sign, and leave the Fermi level within 0.5 eV of the gap. At 900 K it is still rising at one of those limits."]}, "run_times": {"this_property": ["r²SCAN single point, 2 runs (10 atoms): 7 s (3×3×3 k-mesh) and 9 s (5×5×5 k-mesh) on 4 vCPUs (AMD EPYC).", "r²SCAN single point with band energies, 2 runs (10 atoms, 3×3×3 k-mesh): 7 s (bands at 2 k-points) and 9 s (bands at 20 k-points) on 4 vCPUs (AMD EPYC).", "r²SCAN+SOC single point with band energies, 2 runs (10 atoms, 3×3×3 k-mesh): 8 s (bands at 10 k-points) and 15 s (bands at 34 k-points) on 16 vCPUs (AMD EPYC).", "r²SCAN+SOC single point with band energies (10 atoms, 3×3×3 k-mesh, bands at 3 k-points): 12 s on 4 vCPUs (AMD EPYC).", "Gaussian-process model of a hybrid's correction to the bands, 3 runs: 1 to 2 s each on 4 vCPUs (AMD EPYC), summing to 4 s.", "HSE06+SOC single point with band energies, 2 runs (10 atoms, 16 k-points, light settings): 37 s (bands at 2 k-points) and 1.8 min (bands at 20 k-points) on 16 vCPUs (AMD EPYC).", "BoltzTraP2, band interpolation and Boltzmann transport (10 atoms, 15 bands, 24 irreducible k-points): 3 s on 4 vCPUs (AMD EPYC).", "BoltzTraP2, band interpolation and search for valleys (10 atoms, 15 bands, 24 irreducible k-points): 2 s on 4 vCPUs (AMD EPYC).", "Together these used 48 vCPU-minutes."]}}